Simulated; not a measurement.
{"material": "Cu2HfIn", "space_group": "Fm-3m (225)", "method": "Plane-wave PAW DFT in our DFT code, on a perfect, fully ordered crystal, which may really be disordered, or stable only at another pressure or temperature. The main method, r²SCAN, relaxed it at 0 K within its space group, and searched its primitive cell for a lower electronic or magnetic state. Its Fermi surface is in r²SCAN, PBEsol, LAK (the meta-GGA of Lebeda, Aschebrock and Kümmel), HSE06 and r²SCAN with spin–orbit coupling, all from that structure and any moments, with no further search. Spin–orbit coupling is left out unless it's named. The interpolated bands were cut into sheets at a row of energies, for a thermal mean at 295 K, and Chambers's formula was summed over the electrons' semiclassical orbits on them, without magnetic breakdown. Except in any section on phonons, the scattering isn't calculated. Every state is assumed to have either the same mean free path λ or the same relaxation time, whose size then cancels from the weak-field Hall coefficient.", "definitions": "The Hall tensor R is that of E = (R B) × J, and is negative for electrons. Its mean is a third of its trace. The Hall density is 1/|eR|, from that mean, and counts the carriers only for a single round pocket. ρλ is the resistivity times an equal path, and its mean is that of the mean conductivity. The Hall mobility is the size of the mean R over the mean resistivity, so in an anisotropic metal it mixes directions. It's left out where the anisotropy is extreme, or puts it above the mobility for every choice of axes. The ballistic conductance is per area of the named plane. x lies along a, y in the plane of a and b, and z at right angles to both.", "tests": "Our tests, as shares of a Hall tensor's largest component (or of 0.5e-10 m³/C, if that is more), for assumed scattering: in the main method, finer meshes and sheets moved about 4,000 metals' tensors at 0 K by a median 0.3%, about one in 100 by over 10%, and the worst by 56%. Our own sum over the triangles stands in for the orbits where the usual sheets failed, where ρλ differs over tenfold between directions, or where the tensors at 0 and 295 K lie very far apart. In PBEsol, VASP with BoltzTraP2 repeated 131 cells of up to 8 atoms within a median 2.5% for equal paths and 5% for equal times, though a tenth were over about 20% off, and the worst 73%. The finer settings moved the mean transverse magnetoresistance at 100 T nm by a median 0.3% of itself and up to 20%, where it's over 0.001%. HSE06's k-mesh is twice as coarse as the others', and neither it nor the phonons' meshes were tested.", "lab_check": "Our Hall coefficients missed their lab check, which was fixed beforehand for equal paths. In 15 nonmagnetic compounds at room temperature, two of them silicides and none an aluminide, the main method's differed from the measured ones by a median 59%, with one sign wrong, and 5 of 14 elements' signs were wrong too. For equal times the compounds' differed by 57%, with no sign wrong. With the phonons' own scattering they differed by 39%, with no sign wrong, in the 14 that gave a value. Most of the measurements are of films or were read off figures, and three doubtful ones were left out. Other studies of three of our worst misses, which we looked for only afterwards, differ from those used by up to tenfold and lie nearer to ours, so these figures may overstate our errors up to twofold.", "series": ["Crystals in Fm-3m with 2 Cu, 1 In and 1 X in the primitive cell: Hall coefficients"], "with_the_phonons'_scattering": {"method": "The linearised Boltzmann equation was solved at 295 K, at each functional's own 0 K lattice and without spin–orbit coupling, with harmonic phonons and their couplings from density-functional perturbation theory. It leaves out thermal expansion, anharmonicity, defects and all other scattering. The mean free path is ρλ over the resistivity, averaged over three axes.", "by_method": {"r²SCAN": {"Hall_coefficient_1e-10_m3_C": -2.77, "resistivity_uohm_cm": 12.8, "mean_free_path_nm": 9.82, "Hall_mobility_cm2_V_s": 22.0, "cell_lengths_A": [6.35, 6.35, 6.35]}, "PBEsol": {"Hall_coefficient_1e-10_m3_C": -2.81, "resistivity_uohm_cm": 12.7, "mean_free_path_nm": 9.67, "Hall_mobility_cm2_V_s": 22.0, "cell_lengths_A": [6.315, 6.315, 6.315]}, "RPBE": {"Hall_coefficient_1e-10_m3_C": -3.13, "resistivity_uohm_cm": 13.7, "mean_free_path_nm": 9.38, "Hall_mobility_cm2_V_s": 23.0, "cell_lengths_A": [6.478, 6.478, 6.478]}}, "the_resistivity's_lab_check": "This method missed its lab check. At room temperature the main method differed from the measured phonon-limited resistivities of 10 compounds by a factor of 1.6 on average (7 too low). Studies of one compound can differ by 70%. It differed from 16 less certain values, most of which include defects' resistance, by a factor of 1.9 on average (15 too low)."}, "Hall_coefficient_at_295_K_for_assumed_scattering_1e-10_m3_C": {"r²SCAN": {"equal_mean_free_paths": -2.56, "equal_relaxation_times": -2.44}, "PBEsol": {"equal_mean_free_paths": -2.6, "equal_relaxation_times": -2.44}, "LAK": {"equal_mean_free_paths": -2.5, "equal_relaxation_times": -2.35}, "HSE06": {"equal_mean_free_paths": -2.33, "equal_relaxation_times": -2.25}, "r²SCAN with spin–orbit coupling": {"equal_mean_free_paths": -2.57, "equal_relaxation_times": -2.45}}, "its_mean_for_equal_paths": {"sign": "All 5 methods with a value have it negative, though they share that assumption.", "range_across_methods_1e-10_m3_C": 0.27, "as_percent_of_their_mean_size": 11.0}, "from_that_mean": {"r²SCAN": {"sign": "as of electrons", "Hall_density_1e22_per_cm3": 2.44, "Hall_density_per_atom": 0.39, "Hall_mobility_for_each_nm_of_path_cm2_V_s": 2.04}, "PBEsol": {"sign": "as of electrons", "Hall_density_1e22_per_cm3": 2.4, "Hall_density_per_atom": 0.384, "Hall_mobility_for_each_nm_of_path_cm2_V_s": 2.09}, "LAK": {"sign": "as of electrons", "Hall_density_1e22_per_cm3": 2.5, "Hall_density_per_atom": 0.4, "Hall_mobility_for_each_nm_of_path_cm2_V_s": 1.98}, "HSE06": {"sign": "as of electrons", "Hall_density_1e22_per_cm3": 2.68, "Hall_density_per_atom": 0.429, "Hall_mobility_for_each_nm_of_path_cm2_V_s": 1.84}, "r²SCAN with spin–orbit coupling": {"sign": "as of electrons", "Hall_density_1e22_per_cm3": 2.43, "Hall_density_per_atom": 0.388, "Hall_mobility_for_each_nm_of_path_cm2_V_s": 2.05}}, "by_band_in_r²SCAN_for_equal_paths": {"about": "The bands near the Fermi level, upwards in energy, but for those with next to no part. Two that a screw axis sticks together on a face of the zone count as one.", "bands": [{"percent_of_the_conductivity": 100.0, "part_of_the_mean_Hall_coefficient_1e-10_m3_C": -2.56}]}, "magnetoresistance": {"about": "The rise of the resistivity in a field, in % and to no finer than 0.001, for equal paths. It depends only on the field times the path. A mean is over fields and currents along x, y and z. These values have no lab check.", "transverse_mean": {"r²SCAN": {"100 T nm": 0.22, "1000 T nm": 11.0}, "PBEsol": {"100 T nm": 0.23, "1000 T nm": 11.0}, "LAK": {"100 T nm": 0.21, "1000 T nm": 11.0}, "HSE06": {"100 T nm": 0.21, "1000 T nm": 11.0}, "r²SCAN with spin–orbit coupling": {"100 T nm": 0.22, "1000 T nm": 11.0}}, "longitudinal_mean": {"r²SCAN": {"100 T nm": 0.28, "1000 T nm": 13.0}, "PBEsol": {"100 T nm": 0.29, "1000 T nm": 13.0}, "LAK": {"100 T nm": 0.28, "1000 T nm": 13.0}, "HSE06": {"100 T nm": 0.28, "1000 T nm": 14.0}, "r²SCAN with spin–orbit coupling": {"100 T nm": 0.28, "1000 T nm": 13.0}}}, "Fermi_surface": {"r²SCAN": {"rho_lambda_1e-16_ohm_m2": 12.6, "mean_speed_1e5_m_s": 7.99, "ballistic_conductance_1e15_S_m2": {"(001)": 0.559, "(110)": 0.592, "(111)": 0.632}}, "PBEsol": {"rho_lambda_1e-16_ohm_m2": 12.4, "mean_speed_1e5_m_s": 7.49, "ballistic_conductance_1e15_S_m2": {"(001)": 0.567, "(110)": 0.6, "(111)": 0.636}}, "LAK": {"rho_lambda_1e-16_ohm_m2": 12.6, "mean_speed_1e5_m_s": 8.17, "ballistic_conductance_1e15_S_m2": {"(001)": 0.553, "(110)": 0.588, "(111)": 0.63}}, "HSE06": {"rho_lambda_1e-16_ohm_m2": 12.7, "mean_speed_1e5_m_s": 9.11, "ballistic_conductance_1e15_S_m2": {"(001)": 0.553, "(110)": 0.588, "(111)": 0.626}}, "r²SCAN with spin–orbit coupling": {"rho_lambda_1e-16_ohm_m2": 12.6, "mean_speed_1e5_m_s": 7.93, "ballistic_conductance_1e15_S_m2": {"(001)": 0.558, "(110)": 0.591, "(111)": 0.631}}}, "at_0_K": {"Hall_coefficient_1e-10_m3_C": {"r²SCAN": {"equal_mean_free_paths": -2.55, "equal_relaxation_times": -2.43}}, "largest_change_of_a_component_with_finer_meshes_and_sheets_in_r²SCAN": {"equal_mean_free_paths": {"1e-10_m3_C": 0.002, "percent_of_the_largest_component": 0.1}, "equal_relaxation_times": {"1e-10_m3_C": 0.001, "percent_of_the_largest_component": 0.0}}}, "second_code": {"method": "VASP 6.6.1's PBEsol bands on the same structure, interpolated by BoltzTraP2 and summed at 295 K by our own code. That interpolation converges slowly where bands cross, so its values on a coarser mesh are given too.", "Hall_coefficient_1e-10_m3_C_from_2480_distinct_k_points": {"equal_mean_free_paths": -2.58, "equal_relaxation_times": -2.42}, "Hall_coefficient_1e-10_m3_C_from_1156_distinct_k_points": {"equal_mean_free_paths": -2.59, "equal_relaxation_times": -2.44}, "largest_difference_from_dft's_PBEsol_as_percent_of_its_largest_component": {"equal_mean_free_paths": 0.6, "equal_relaxation_times": 0.5}}, "copper_calculated_likewise": {"Hall_coefficient_at_295_K_1e-10_m3_C": {"with_the_phonons'_scattering": {"r²SCAN": -0.399, "PBEsol": -0.389, "RPBE": -0.477}, "equal_mean_free_paths": {"r²SCAN": -0.357, "PBEsol": -0.358, "LAK": -0.35, "HSE06": -0.375}, "equal_relaxation_times": {"r²SCAN": -0.452, "PBEsol": -0.453, "LAK": -0.444, "HSE06": -0.472}}, "transverse_magnetoresistance_at_100_T_nm_percent": {"r²SCAN": 0.027, "PBEsol": 0.027, "LAK": 0.027, "HSE06": 0.028}}, "structure_in_r²SCAN": {"conventional_cell": {"lengths_A": [6.3496, 6.3496, 6.3496], "angles_deg": [90.0, 90.0, 90.0]}, "primitive_vectors_A": [[0.0, 3.1748, 3.1748], [3.1748, 0.0, 3.1748], [3.1748, 3.1748, 0.0]], "fractional_sites": [["Cu", 0.25, 0.25, 0.25], ["Cu", 0.75, 0.75, 0.75], ["Hf", 0.0, 0.0, 0.0], ["In", 0.5, 0.5, 0.5]]}, "run_times": ["r²SCAN relaxation of the crystal, with a search for lower electronic states, in our DFT code (4 atoms): 39 s on 32 vCPUs (AMD EPYC 9755).", "r²SCAN Fermi sheets at 295 K, with their orbits in a magnetic field, in our DFT code (4 atoms): 51 s on 16 vCPUs (Intel Xeon).", "r²SCAN Fermi sheets at 0 K, with their orbits in a magnetic field, in our DFT code, 2 runs (4 atoms): 9 to 23 s each on 16 vCPUs (AMD EPYC 9755, Intel Xeon).", "PBEsol Fermi sheets at 295 K, with their orbits in a magnetic field, in our DFT code (4 atoms): 20 s on 16 vCPUs (AMD EPYC).", "LAK Fermi sheets at 295 K, with their orbits in a magnetic field, in our DFT code (4 atoms): 39 s on 16 vCPUs (Intel Xeon).", "HSE06 Fermi sheets at 295 K, with their orbits in a magnetic field, in our DFT code (4 atoms): 42 s on 16 vCPUs (Intel Xeon).", "r²SCAN with spin–orbit coupling Fermi sheets at 295 K, with their orbits in a magnetic field, in our DFT code (4 atoms): 44 s on 16 vCPUs (AMD EPYC).", "r²SCAN phonons and their Hall coefficient, in our DFT code (4 atoms): 394 s on 32 vCPUs (AMD EPYC).", "PBEsol relaxation of the crystal, with a search for lower electronic states, in our DFT code (4 atoms): 20 s on 32 vCPUs (AMD EPYC).", "PBEsol phonons and their Hall coefficient, in our DFT code (4 atoms): 723 s on 32 vCPUs (Intel Xeon).", "RPBE relaxation of the crystal, with a search for lower electronic states, in our DFT code (4 atoms): 35 s on 32 vCPUs (AMD EPYC 9755).", "RPBE phonons and their Hall coefficient, in our DFT code (4 atoms): 413 s on 32 vCPUs (Intel Xeon)."]}